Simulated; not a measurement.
{"formula": "As2Se3", "space_group": "C2/m", "property": "relaxed structure and formation energy", "method": {"name": "r²SCAN+rVV10", "program": "dft", "known_error": "On crystals of molecules or chains in our tests, it missed measured formation enthalpies by 0.07 eV per atom and volumes by 3% on average. Its competing phases and elements may have used one too. Put on one zero, their energies agreed within 0.13 meV per atom in nine of ten, but about one magnetic run in fifty ended in another state."}, "notes": ["The hull is built from a list of measured and predicted phases of these elements, in the same method. Most of those were relaxed by a learned potential and then loosely by DFT, which in a few left the potential's cell as it was.", "A label such as As1 counts that element's sites, in the structure's order.", "The measured crystal that matches it was made under high pressure, and may be only metastable at normal pressure.", "The formation energy is relative to grey As and trigonal Se.", "A real form can lie above another if it is made at high pressure or temperature. DFT can also misrank two forms, as r²SCAN puts rutile above anatase, and hcp Co above bcc."], "caution": "Some of these results are doubtful; see the notes after them.", "values": {"formation_energy_eV_per_atom": -0.123, "energy_above_hull_meV_per_atom": 14, "cohesive_energy_eV_per_atom": 2.97, "band_gap_eV": 0.77, "gap_is_direct": false, "least_direct_gap_eV": 0.8, "density_g_per_cm3": 5.31, "volume_Å3_per_atom": 24.18, "magnetic_order": "none", "dimensions_of_bonding": 1, "is_polar": false, "nearest_neighbours_Å": {"As–Se": 2.42}, "neighbours": {"As1": "3 Se (1 at 2.42 and 2 at 2.52 Å) [AsSe₃ trigonal pyramid]", "As2": "6 Se at 2.53 to 2.84 Å [AsSe₆ octahedron, uneven bonds, angles 84 to 94°]", "Se1": "3 As (1 at 2.53 and 2 at 2.62 Å)", "Se2": "3 As (1 at 2.42 and 2 at 2.75 Å)", "Se3": "3 As (2 at 2.52 and 1 at 2.84 Å, the nearest two 96° apart)"}, "lowest_mixture_of_other_formulas": [{"formula": "AsSe2", "space_group": "C2", "share_of_atoms": 0.6, "formation_energy_eV_per_atom": -0.099, "structure_is_from": "Alexandria"}, {"formula": "As4Se4", "space_group": "P2_1/c", "share_of_atoms": 0.4, "formation_energy_eV_per_atom": -0.108, "structure_is_from": "the Materials Project"}], "energy_above_that_mixture_meV_per_atom": -20}, "measured": ["Measured at an unlisted temperature: a = 13.370 Å, b = 3.730 Å, c = 9.310 Å and β = 95.00° (Doklady Chemistry 182, 896, 1968; COD 9017458). That crystal was made under high pressure. The relaxed volume is 4.6% larger. In the measured cell, the relaxed fractional coordinates put every atom within 0.12 Å of its measured place.", "Measured on As2Se3 (P21/c): band gap 1.99 eV (an indirect gap, at 10 K, by electroabsorption, on a single crystal).", "Measured on As2Se3 (phase not stated): cohesive energy 2.93 eV per atom (heats of formation).", "Measured on As2Se3 (amorphous, glass): density 4.69 g/cm³.", "Measured on As2Se3 (amorphous): density 4.6 g/cm³.", "Measured on As2Se3 (amorphous): density 4.62 g/cm³ (bulk glass).", "Measured on As2Se3 (phase not stated): formation enthalpy -24.5 kcal/mol (298 K).", "Measured on As2Se3 (phase not stated): formation enthalpy -0.21249 eV/atom (single crystal, 298.15 K).", "Measured on As2Se3 (monoclinic, P21/c): formation enthalpy -102.5 kJ/mol, or -0.2125 eV/atom (298.15 K).", "Measured on As2Se3 (amorphous): optical gap 1.76 eV (Tauc plot).", "Measured on As2Se3 (amorphous): optical gap 1.75 eV (approximate).", "Measured on As2Se3 (phase not stated): smallest direct gap 2.0 eV (single crystal, 300 K, optical absorption).", "Measured on As2Se3 (phase not stated): smallest direct gap 2.2 eV (single crystal, optical absorption and photoconduction).", "Measured: volume 23.13 Å³/atom (diffraction)."], "structure": {"cell": {"a": 13.679, "b": 3.734, "c": 9.503, "beta": 94.74}, "sites": [["As", "4i", 0.1154, 0, 0.4328], ["As", "4i", 0.2955, 0, 0.8623], ["Se", "4i", 0.1309, 0, 0.9661], ["Se", "4i", 0.2728, 0, 0.3346], ["Se", "4i", 0.4665, 0, 0.7111]], "relaxed_in": "r²SCAN+rVV10", "before_relaxation": {"source": "a measured one from the Crystallography Open Database", "space_group": "C2/m", "cell": {"a": 13.37, "b": 3.73, "c": 9.31, "beta": 95}, "sites": [["As", "4i", 0.115, 0, 0.445], ["As", "4i", 0.295, 0, 0.855], ["Se", "4i", 0.125, 0, 0.966], ["Se", "4i", 0.28, 0, 0.337], ["Se", "4i", 0.468, 0, 0.718]]}}, "notes_on_the_results": {"notes": ["DFT reaches this structure both by itself and after a learned potential has taken the relaxation's first steps. No distortion of lower symmetry was looked for, except any that an order of spins or orbitals brings, so the crystal may be unstable against one.", "Through its 3 Se, As1 shares edges with 2 As, and corners with 2 As (As–Se–As 96°). Through its 6 Se, As2 shares edges with 6 As.", "The strongest bonds, judged by their lengths, form chains, and the shortest contact between those is As–Se at 3.19 Å.", "The crystal lies 14 meV per atom above another structure of this formula, a measured one (COD 9011471) in space group P2_1/c, whose strongest bonds, judged by their lengths, form layers. That structure has a formation energy of −0.137 eV per atom and 26.1 Å³ per atom, and is listed with 20 atoms in its primitive cell. On its own mesh of k-points, that structure's gap is 1.6 eV in r²SCAN+rVV10.", "No moments survive from a start with parallel spins.", "The band gap is indirect, from a point near k = (0.92, 0.18, 0) to the zone-boundary point k = (1, 0, −0.5). The least direct gap lies at a point near k = (0.11, 0, 0.29). Here k is in the reciprocal axes of the conventional cell.", "At its size, the gap in r²SCAN+rVV10 is typically 20 to 40% too narrow, by our tests, and can be under half the real one."]}, "run_times": {"relaxation_and_ground_state": ["r²SCAN+rVV10 single point, 2 runs (10 atoms, spin-polarised): 8 s (48 k-points) and 14 s (40 k-points) on 4 vCPUs (AMD EPYC).", "r²SCAN+rVV10 relaxation, 3 runs (10 atoms): from 9 s (48 k-points, 7 steps) to 16 s (80 k-points, 11 steps) on 16 vCPUs (AMD EPYC), summing to 36 s.", "r²SCAN+rVV10 single point with band energies, 3 runs (10 atoms, 108 k-points): from 7 s (bands at 35 k-points) to 9 s (bands at 52 k-points) on 16 vCPUs (AMD EPYC), summing to 24 s.", "Together these used 17 vCPU-minutes."]}}